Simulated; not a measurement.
{"formula": "SnV3O9", "space_group": "Cc", "property": "spontaneous polarisation and its reversal", "method": {"name": "r²SCAN+U (U = 1 eV on V), by the Berry phase along a path from a relaxed non-polar structure, at 0 K", "program": "The DFT code, with our own scripts for that structure, the path, the branch and the barrier", "known_error": "The error of these figures isn't known, since our tests against measurement counted no such run."}, "notes": ["The search can miss a real ferroelectric, as in our tests it did NaNO₂, which reverses by turning its groups.", "Where a cation has a lone pair, as Pb, Bi and Sn can, r²SCAN can greatly overstate the polar distortion, as it did in PbTiO₃ and Sn₂P₂S₆.", "The values leave out spin–orbit coupling.", "The remaining notes are on the crystal's structure and ground state.", "r²SCAN+U can choose the wrong magnetic order, or give one to a crystal that really has none.", "A U can give moments to a compound with one d electron that really has none, as it does the metal SrVO₃, and VO₂, whose ions really pair."], "caution": "Some of these results are doubtful; see the notes after them.", "structure": {"cell": {"a": 14.309, "b": 7.105, "c": 10.277, "beta": 126.4}, "sites": [["Sn", "4a", 0, 0.2454, 0], ["V", "4a", 0.127, 0.4051, 0.8166], ["V", "4a", 0.2528, 0.0352, 0.7539], ["V", "4a", 0.3676, 0.3997, 0.6778], ["O", "4a", 0.0189, 0.3616, 0.8359], ["O", "4a", 0.0951, 0.4582, 0.1597], ["O", "4a", 0.1479, 0.0941, 0.0941], ["O", "4a", 0.1921, 0.1821, 0.8156], ["O", "4a", 0.25, 0.4954, 0.504], ["O", "4a", 0.3235, 0.1726, 0.6962], ["O", "4a", 0.35, 0.1086, 0.4078], ["O", "4a", 0.4051, 0.4693, 0.3385], ["O", "4a", 0.4786, 0.3739, 0.6631]], "relaxed_in": "r²SCAN+U (U = 1 eV on V)", "starting_structure": "a calculated one from the Alexandria database"}, "values": {"spontaneous_polarisation_μC_per_cm2": null, "switching_barrier_upper_bound_meV_per_atom": null, "polar_well_depth_upper_bound_meV_per_atom": null, "ideal_switching_field_upper_bound_MV_per_cm": null}, "ground_state": {"method": "r²SCAN+U", "program": "dft", "energy_above_hull_meV_per_atom": 38, "magnetic_order": "ferromagnetic", "kind_of_order_is_decided_in_this_method": false}, "notes_on_the_results": {"notes": ["This run failed a check, so its figures are only in these notes, as calculated, and aren't given as values. The route that was found is so long and so high that it says little of the crystal's own polarisation.", "The polarisation came out as 23.8 μC/cm², along [0.08 0 1]. The polarisation is the change from the reference, a non-polar structure halfway to the reversed crystal, on the one branch that the Berry phase follows over 11 points of a path from there to the crystal, which are interpolated and not relaxed. It is the charge that this route carries, and one that moves other atoms, or turns whole molecules, can give another size or the opposite sign.", "Relaxed with its symmetry held, the reference has space group C2/c, and came out 145 meV per atom above the crystal.", "With its own axes and origin, it has a = 12.531 Å, b = 7.564 Å, c = 9.774 Å and beta = 127.55°, with Sn at 4e (0, 0.2598, 0.25), V at 4a (0, 0, 0), V at 8f (0.1901, 0.3886, 0.0791), O at 4c (0.25, 0.25, 0), O at 8f (0.0829, 0.2622, 0.0995), O at 8f (0.0867, 0.0563, 0.4165), O at 8f (0.116, 0.4425, 0.4323) and O at 8f (0.1766, 0.055, 0.7281).", "From the reference to the crystal, the crystal's sites move along the polarisation by Sn +0.69, V1 +0.43, V2 −0.55, V3 +0.33, O1 −0.07, O2 +0.56, O3 −0.45, O4 −0.47, O5 +0.41, O6 −0.41, O7 −0.68, O8 +0.74 and O9 +0.36 Å, measured from the mean of the O atoms. The largest shift in any direction is 1.38 Å, of O.", "Barrier to reversal: at most 183 meV per atom, at 52% of the way from the crystal to the reference. The points between the two are interpolated and not relaxed, so the hump may be far smaller or absent on a better path, and another route could be easier. Without the hump, the barrier would be the reference's own height.", "Ideal switching field: at most 303 MV/cm, from the path's steepest slope of the energy against the polarisation, with the whole crystal turning over at once. Real crystals switch at far lower fields, by moving the walls between domains, if they don't break down first.", "The path has a gap at every point that was calculated, and the reference's is 1.45 eV.", "Another reference, in space group P-1, lies 46.4 meV per atom above the crystal, so the polar well is at most that deep. It gives no polarisation, since its moments aren't the crystal's.", "The search found only far references, which take a large shear, or a shift of over 1.2 Å for some atom or 0.56 Å as a root mean square. A real crystal may well not switch by so long a route.", "With a U this crystal's electrons have several states, which weren't searched again in the reference. That could therefore lie lower, so its energy, the well's depth and the field aren't given as values. Where a reference slides back into the crystal, it is relaxed again from a symmetric filling of the orbitals, which can leave it tens of meV per atom too high.", "The remaining notes are on the crystal's structure and ground state.", "The magnetic order is undecided, since the lowest states are too close to rank with confidence."]}, "run_times": {"this_property": ["The learned potential PET-OMat, screening of polarisation-switching paths (26 atoms, 2 paths): 29 s on 4 vCPUs (AMD EPYC).", "r²SCAN+U relaxation, 6 runs (26 atoms, spin-polarised): from 24 s (48 k-points, 2 steps) to 3.8 min (48 k-points, 30 steps) on 16 vCPUs (AMD EPYC), summing to 10 min.", "r²SCAN+U single point, 3 runs (26 atoms, spin-polarised): from 43 s (100 k-points) to 78 s (120 k-points) on 16 vCPUs, summing to 3.2 min.", "r²SCAN+U single point with band energies, 6 runs (26 atoms, spin-polarised): from 42 s (100 k-points, bands at 11 k-points) to 2.8 min (120 k-points, bands at 204 k-points) on 16 vCPUs (AMD EPYC), summing to 7.8 min.", "r²SCAN+U single point with Berry-phase polarisation, 11 runs (26 atoms, 4×4×4 k-mesh, spin-polarised): 98 s to 3.1 min each on 16 vCPUs, summing to 21 min.", "Together these used 11 vCPU-hours."]}}